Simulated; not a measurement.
{"material": "amorphous P₀.₈Si₀.₂O₂.₄ on GaN", "family": "amorphous insulators on GaN and silicon carbide", "design": {"channel": "GaN", "host": "P", "guest": "Si", "share": 0.2, "nitrogen": 0}, "what": "one cell of amorphous P₀.₈Si₀.₂O₂.₄", "formula": "O84P28Si7", "method": "Quenched from the melt with the learned potential PET-MAD, which also gave the vibrations, and relaxed with its cell in r²SCAN (our DFT code). The gap with vibrations is from one snapshot, so its difference from the gap at rest is noisy. A gap is at Γ. It passes over one filled level for every 20 anions, and up to as many empty ones that are spread over fewer than ten atoms. The optical permittivity is from r²SCAN in VASP.", "check_against_measurements": {"summary": "Barriers for holes were compared with 18 photoemission values from three groups, mostly of simple oxides on GaN. A change of insulator within one group's values was 0.63 eV off, against 1.03 eV for predicting no change, but among the metal oxides alone it was hardly better than predicting no change. Barriers for electrons failed the same check (1.6 eV off, no better than no change), and oxynitrides, the interface's own dipole and the other properties are unchecked.", "properties": {"barrier for holes": {"bar": "missed, with an error in a change of 0.63 eV, where 0.5 was allowed and predicting no change gives 1.03", "least_change_taken_as_resolved": "0.65 eV"}}, "failed": {"barrier for electrons": "an error in a change of 1.63 eV, against a bar of 0.50 and 1.60 for predicting no change"}}, "known_limit": "Against 12 measured cases on GaN and SiC, ten of this method's conduction edges were within about 0.8 eV, as often high as low. MgO's was about 3 eV too low, and that of an oxide of Al and Ti 1.5 eV too high. So a change in the barrier for electrons between insulators was no better than predicting none.", "caveats": ["By our own rule, a cell is partly crystallised if its cations' strongest Bragg peak is over half a perfect crystal's. Glassy ones have 0.15 to 0.4 of it, and some lie between.", "The hybrid's gaps of these glasses can miss those of real films by about 2 eV either way. Silica's is 9.9 eV against a measured 8.9 (Afanas'ev and Stesmans, 2000), and MgO's barriers on GaN are 2.3 eV for holes and 0.1 for electrons, against a measured 1.2 and 2.8 (Supardan and colleagues, 2019)."], "quench_ps": 13.8, "partly_crystallised": false, "density_g_cm3": 1.739, "optical_permittivity_zz": 1.853, "gap_ev": {"r2scan": 5.083, "hse06": 5.951, "dielectric_dependent_pbe0": 9.864, "dielectric_dependent_pbe0_with_vibrations": 9.079}, "cations": {"P": {"anions_around": 3.964, "median_bond_angstrom": 1.564}, "Si": {"anions_around": 4.286, "median_bond_angstrom": 1.635}}, "largest_force_left_ev_angstrom": 0.784, "structure_from_learned_potential": {"lattice_angstrom": [[13.625, 0.0, 0.0], [0.0, 13.625, 0.0], [0.0, 0.0, 13.625]], "sites_fractional": [["P", 0.104, 0.407, 0.3369], ["O", 0.8089, 0.2048, 0.8498], ["P", 0.9019, 0.5481, 0.5736], ["O", 0.8574, 0.944, 0.0064], ["O", 0.2216, 0.6032, 0.0168], ["O", 0.2443, 0.4473, 0.1182], ["O", 0.6533, 0.6281, 0.4541], ["P", 0.604, 0.5146, 0.1461], ["O", 0.5558, 0.0826, 0.3649], ["P", 0.8253, 0.0188, 0.6254], ["O", 0.9063, 0.5179, 0.0307], ["O", 0.1295, 0.1268, 0.3905], ["O", 0.195, 0.6011, 0.2051], ["O", 0.9414, 0.6521, 0.5272], ["O", 0.6007, 0.837, 0.6265], ["O", 0.6333, 0.2771, 0.8713], ["O", 0.6003, 0.5996, 0.0601], ["O", 0.1911, 0.7774, 0.5013], ["O", 0.7517, 0.7615, 0.5566], ["O", 0.7822, 0.1309, 0.3667], ["O", 0.8474, 0.9531, 0.395], ["O", 0.9287, 0.4551, 0.5316], ["O", 0.3458, 0.8176, 0.4153], ["O", 0.9552, 0.1072, 0.4158], ["O", 0.5863, 0.7423, 0.9586], ["P", 0.6908, 0.8593, 0.5577], ["O", 0.5703, 0.0756, 0.1735], ["O", 0.9266, 0.9764, 0.6375], ["P", 0.7706, 0.1727, 0.2531], ["P", 0.6118, 0.824, 0.8821], ["O", 0.3888, 0.288, 0.4276], ["O", 0.2336, 0.6855, 0.3558], ["Si", 0.7064, 0.6502, 0.5604], ["O", 0.0838, 0.0153, 0.7449], ["O", 0.4749, 0.9531, 0.4661], ["O", 0.2894, 0.1715, 0.3166], ["P", 0.8271, 0.1002, 0.8251], ["Si", 0.3706, 0.2621, 0.3121], ["O", 0.0591, 0.949, 0.3962], ["O", 0.7505, 0.0305, 0.8741], ["O", 0.4822, 0.5378, 0.1801], ["P", 0.1631, 0.7919, 0.6145], ["P", 0.7607, 0.9536, 0.9649], ["O", 0.0719, 0.06, 0.5485], ["Si", 0.0489, 0.9849, 0.6387], ["O", 0.8163, 0.0802, 0.5317], ["O", 0.4335, 0.1244, 0.491], ["O", 0.3146, 0.3445, 0.246], ["P", 0.047, 0.11, 0.8121], ["O", 0.2205, 0.2608, 0.1031], ["P", 0.3718, 0.2202, 0.5196], ["O", 0.5013, 0.6121, 0.3504], ["O", 0.5398, 0.8999, 0.8654], ["O", 0.0222, 0.1895, 0.7438], ["P", 0.2451, 0.1108, 0.4026], ["P", 0.6307, 0.7088, 0.0627], ["P", 0.98, 0.5763, 0.0804], ["Si", 0.6684, 0.0123, 0.1507], ["P", 0.0561, 0.0478, 0.4344], ["P", 0.5697, 0.7434, 0.6952], ["O", 0.0355, 0.488, 0.3279], ["O", 0.3368, 0.6547, 0.5103], ["Si", 0.4583, 0.8535, 0.4049], ["P", 0.7179, 0.2609, 0.9348], ["P", 0.4557, 0.5202, 0.2875], ["O", 0.5554, 0.7625, 0.1355], ["O", 0.9492, 0.5841, 0.6776], ["O", 0.6007, 0.0669, 0.5477], ["O", 0.8495, 0.2385, 0.2285], ["O", 0.9278, 0.0569, 0.8362], ["O", 0.0771, 0.5117, 0.0987], ["O", 0.9894, 0.6761, 0.116], ["O", 0.1553, 0.3603, 0.418], ["O", 0.3474, 0.7188, 0.2085], ["O", 0.7285, 0.2008, 0.0233], ["O", 0.6753, 0.987, 0.0341], ["O", 0.3426, 0.5511, 0.2958], ["O", 0.6067, 0.4186, 0.0997], ["O", 0.2652, 0.1752, 0.4988], ["P", 0.9761, 0.6913, 0.6348], ["O", 0.6364, 0.7381, 0.3078], ["O", 0.7821, 0.3615, 0.9439], ["O", 0.7955, 0.0877, 0.7091], ["O", 0.6624, 0.9098, 0.2103], ["O", 0.6594, 0.5504, 0.232], ["O", 0.6673, 0.8964, 0.4609], ["O", 0.0892, 0.8785, 0.6059], ["O", 0.6634, 0.2132, 0.2656], ["O", 0.7317, 0.7377, 0.0809], ["O", 0.7616, 0.0741, 0.1939], ["O", 0.2745, 0.0088, 0.4096], ["O", 0.4655, 0.7364, 0.7097], ["O", 0.4673, 0.2211, 0.2597], ["O", 0.829, 0.428, 0.7744], ["O", 0.7543, 0.9303, 0.6269], ["O", 0.2429, 0.7988, 0.6834], ["O", 0.7871, 0.5678, 0.5809], ["P", 0.8504, 0.0565, 0.4179], ["P", 0.5255, 0.0572, 0.473], ["O", 0.1308, 0.3613, 0.2332], ["O", 0.7146, 0.5304, 0.8915], ["O", 0.5233, 0.7582, 0.4493], ["O", 0.0912, 0.6984, 0.6307], ["P", 0.2284, 0.3428, 0.1692], ["O", 0.0967, 0.1073, 0.9062], ["P", 0.5807, 0.6817, 0.3871], ["P", 0.1884, 0.5477, 0.1002], ["Si", 0.5605, 0.1507, 0.2648], ["P", 0.2847, 0.7279, 0.4536], ["O", 0.4764, 0.4266, 0.3338], ["O", 0.9255, 0.7749, 0.6769], ["O", 0.6391, 0.7589, 0.7873], ["O", 0.3876, 0.2622, 0.6149], ["P", 0.2868, 0.6482, 0.2594], ["O", 0.4938, 0.8638, 0.2929], ["O", 0.7194, 0.8589, 0.9104], ["Si", 0.5878, 0.8226, 0.2325], ["P", 0.7731, 0.4455, 0.864], ["O", 0.622, 0.6535, 0.6436]]}, "structure_after_r2scan": {"lattice_angstrom": [[13.578, 0.625, 0.472], [0.625, 12.848, 0.324], [0.472, 0.324, 13.236]], "sites_fractional": [["P", 0.1174, 0.4245, 0.4775], ["O", 0.7302, 0.2106, 0.7766], ["P", 0.9266, 0.5339, 0.5493], ["O", 0.8624, 0.9442, 0.984], ["O", 0.2922, 0.5761, 0.0768], ["O", 0.1659, 0.4652, 0.1751], ["O", 0.6363, 0.5948, 0.4661], ["P", 0.5957, 0.4807, 0.1488], ["O", 0.5301, 0.0987, 0.393], ["P", 0.8353, 0.9993, 0.5907], ["O", 0.0385, 0.6949, 0.9049], ["O", 0.1753, 0.0703, 0.3691], ["O", 0.181, 0.649, 0.2273], ["O", 0.9626, 0.6483, 0.5306], ["O", 0.6228, 0.8325, 0.6056], ["O", 0.6205, 0.3655, 0.8389], ["O", 0.5875, 0.5801, 0.0659], ["O", 0.1884, 0.7603, 0.5614], ["O", 0.7586, 0.7336, 0.5054], ["O", 0.8462, 0.1449, 0.3236], ["O", 0.8775, 0.9417, 0.3558], ["O", 0.9805, 0.4457, 0.4928], ["O", 0.3294, 0.8233, 0.4613], ["O", 0.9983, 0.0738, 0.399], ["O", 0.5899, 0.7345, 0.9566], ["P", 0.7047, 0.8461, 0.5171], ["O", 0.5716, 0.0811, 0.1944], ["O", 0.9374, 0.9547, 0.6194], ["P", 0.7723, 0.175, 0.2323], ["P", 0.6191, 0.8275, 0.8839], ["O", 0.3682, 0.271, 0.4656], ["O", 0.2195, 0.703, 0.3931], ["Si", 0.7177, 0.6213, 0.5441], ["O", 0.0634, 0.056, 0.722], ["O", 0.4753, 0.947, 0.4946], ["O", 0.3161, 0.1761, 0.3216], ["P", 0.79, 0.1053, 0.784], ["Si", 0.3735, 0.2946, 0.3414], ["O", 0.0999, 0.8948, 0.3725], ["O", 0.7375, 0.0305, 0.8592], ["O", 0.472, 0.5106, 0.1964], ["P", 0.155, 0.7497, 0.6785], ["P", 0.7611, 0.9532, 0.957], ["O", 0.1083, 0.9966, 0.5322], ["Si", 0.0532, 0.9706, 0.6415], ["O", 0.8349, 0.0722, 0.4957], ["O", 0.4479, 0.1239, 0.5663], ["O", 0.2822, 0.366, 0.2873], ["P", 0.9893, 0.1636, 0.7216], ["O", 0.1183, 0.2912, 0.2529], ["P", 0.3446, 0.1909, 0.5533], ["O", 0.4933, 0.5856, 0.3669], ["O", 0.5474, 0.9173, 0.8746], ["O", 0.9411, 0.1687, 0.6243], ["P", 0.2858, 0.084, 0.3856], ["P", 0.6254, 0.69, 0.0648], ["P", 0.0967, 0.7119, 0.9901], ["Si", 0.6694, 0.0072, 0.1577], ["P", 0.0957, 0.9963, 0.4151], ["P", 0.5958, 0.7442, 0.6919], ["O", 0.1442, 0.511, 0.5326], ["O", 0.3426, 0.6295, 0.5233], ["Si", 0.4276, 0.879, 0.411], ["P", 0.7049, 0.2878, 0.8802], ["P", 0.4347, 0.5134, 0.3056], ["O", 0.5492, 0.7586, 0.1381], ["O", 0.9404, 0.5399, 0.6679], ["O", 0.6176, 0.0416, 0.5549], ["O", 0.8105, 0.2555, 0.1657], ["O", 0.8974, 0.1047, 0.8038], ["O", 0.1026, 0.6118, 0.0684], ["O", 0.145, 0.7985, 0.0236], ["O", 0.1411, 0.3118, 0.4912], ["O", 0.3355, 0.7547, 0.2419], ["O", 0.7, 0.2148, 0.9669], ["O", 0.6776, 0.9951, 0.035], ["O", 0.3259, 0.565, 0.308], ["O", 0.5956, 0.3844, 0.0957], ["O", 0.2857, 0.1053, 0.5008], ["P", 0.9651, 0.6627, 0.6541], ["O", 0.6239, 0.7098, 0.3101], ["O", 0.7848, 0.3678, 0.8602], ["O", 0.7756, 0.0559, 0.678], ["O", 0.6643, 0.8917, 0.2087], ["O", 0.6523, 0.5031, 0.234], ["O", 0.6742, 0.8944, 0.4217], ["O", 0.0909, 0.8566, 0.6892], ["O", 0.67, 0.2008, 0.2947], ["O", 0.7279, 0.7013, 0.0831], ["O", 0.7642, 0.0638, 0.19], ["O", 0.3484, 0.9841, 0.3623], ["O", 0.4908, 0.7393, 0.7113], ["O", 0.4728, 0.2516, 0.2736], ["O", 0.7263, 0.4475, 0.6879], ["O", 0.7858, 0.9, 0.5738], ["O", 0.2284, 0.7219, 0.7507], ["O", 0.8164, 0.5396, 0.5287], ["P", 0.889, 0.0469, 0.3832], ["P", 0.5263, 0.0499, 0.5032], ["O", 0.1231, 0.4574, 0.3566], ["O", 0.6832, 0.5521, 0.8518], ["O", 0.5048, 0.7501, 0.4581], ["O", 0.0747, 0.665, 0.6779], ["P", 0.1685, 0.3819, 0.2698], ["O", 0.0236, 0.2455, 0.7764], ["P", 0.563, 0.6642, 0.4012], ["P", 0.1966, 0.5739, 0.1315], ["Si", 0.5599, 0.1611, 0.2859], ["P", 0.281, 0.7202, 0.4896], ["O", 0.4311, 0.4114, 0.3646], ["O", 0.8929, 0.741, 0.6957], ["O", 0.6575, 0.7733, 0.7812], ["O", 0.2973, 0.2264, 0.6472], ["P", 0.271, 0.679, 0.2857], ["O", 0.4884, 0.8678, 0.3016], ["O", 0.7253, 0.8504, 0.9181], ["Si", 0.5817, 0.812, 0.2379], ["P", 0.7038, 0.4553, 0.7983], ["O", 0.6601, 0.6446, 0.6526]]}, "run_times": ["r²SCAN and HSE06 on the channel's crystal in our DFT code (4 atoms): 11 s on 16 vCPUs (Intel Xeon).", "melt, quench and vibrations of the glass with PET-MAD, 6 runs (119 atoms): 2,525 to 2,698 s each on 4 vCPUs (AMD EPYC).", "r²SCAN relaxation of the glass in our DFT code, 6 runs (119 atoms): 355 to 2,141 s each on 16 vCPUs (AMD EPYC, Intel Xeon).", "levels of the glass in our DFT code, once with HSE06 and twice with dielectric-dependent PBE0, 6 runs (119 atoms): 327 to 801 s each on 16 vCPUs (AMD EPYC, Intel Xeon).", "melt and quench of the insulator on the channel with PET-MAD, 10 runs (296 atoms): 1,515 to 5,559 s each on 16 vCPUs (AMD EPYC).", "r²SCAN relaxation of the stack in our DFT code, 10 runs (386 atoms): 721 to 1,367 s each on 16 vCPUs (AMD EPYC, Intel Xeon)."]}